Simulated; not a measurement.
{"formula": "AgPu(SO4)2", "space_group": "C2/m", "property": "band gap", "method": {"name": "HSE06, without phonons or spin–orbit coupling", "program": "dft", "known_error": "We have no test on such magnets, and in our tests on four magnetic dioxides of actinides HSE06 missed the measured gap by 0.3 eV on average."}, "notes": ["Spin–orbit coupling, which is left out, splits a partly filled f shell, and may change this gap markedly.", "Coordinates of k are in the reciprocal axes of the conventional cell.", "The remaining notes are on the crystal's structure and ground state.", "A partly filled 5f shell has several states in r²SCAN, and a calculation can end in one that is up to 0.1 eV per atom above the lowest, with another gap and another ranking of the magnetic orders. An order of the 5f electrons can distort a crystal far more here than it really does: in our tests it strained a cubic one by 3.5%.", "r²SCAN puts the filled 5f levels of plutonium too high and the empty ones too low, so the real gap may be much wider than r²SCAN's, as it was by 1.5 to 2 eV in our tests of three dioxides.", "r²SCAN can choose the wrong magnetic order, or give one to a crystal that really has none."], "caution": "The crystal's structure or ground state is in some doubt; see the notes after the results.", "structure": {"cell": {"a": 7.983, "b": 5.38, "c": 8.001, "beta": 91.5}, "sites": [["Ag", "2a", 0, 0, 0], ["Pu", "2c", 0, 0, 0.5], ["S", "4i", 0.3842, 0, 0.2541], ["O", "4i", 0.2842, 0, 0.1017], ["O", "4i", 0.2843, 0, 0.4113], ["O", "8j", 0.0071, 0.2743, 0.7354]], "relaxed_in": "r²SCAN", "starting_structure": "a calculated one from the Alexandria database"}, "values": {"band_gap_eV": 3.72, "gap_type": "direct", "valence_top_at": "zone-boundary point k = (0.5, 0.5, −0.5)", "conduction_bottom_at": "zone-boundary point k = (0.5, 0.5, −0.5)", "least_direct_gap_eV": 3.72, "band_gap_with_spin_orbit_eV": null}, "ground_state": {"method": "r²SCAN", "program": "dft", "energy_above_hull_meV_per_atom": 13, "band_gap_eV": 1.0, "band_gap_with_spin_orbit_eV": 0.71, "magnetic_order": "ferromagnetic", "kind_of_order_is_decided_in_this_method": false}, "notes_on_the_results": {"notes": ["Both edges belong to the majority spin.", "The valence bands are as high at Γ, to within 0.01 eV.", "HSE06 with spin–orbit coupling isn't set up here for magnets. The change that the coupling makes in r²SCAN would leave a gap of 3.43 eV, but what it does to this partly filled shell there needn't hold in HSE06.", "The remaining notes are on the crystal's structure and ground state.", "The crystal's relaxation moved far from the starting structure.", "The crystal's relaxation began in space group P-3m1 with 12 atoms in the primitive cell, and didn't keep that symmetry.", "The ground state's moments on plutonium are the spins alone, without the orbital moments that spin–orbit coupling brings. The real moments on plutonium, and their order, may be quite different, or they may vanish.", "The magnetic order is undecided, since the lowest states are too close to rank with confidence."]}, "run_times": {"this_property": ["HSE06 single point with band energies, 2 runs (12 atoms, 48 k-points, bands at 6 k-points, spin-polarised): 2.4 to 4.5 min each on 16 vCPUs (Intel Xeon).", "PBEsol+U single point, 2 runs (12 atoms, 18 k-points, spin-polarised): 9 to 40 s each on 4 vCPUs (Intel Xeon).", "PBEsol+U search for the lowest filling of the orbitals (12 atoms, 18 k-points, spin-polarised, light settings): 42 s on 4 vCPUs (Intel Xeon).", "Together these used 1.9 vCPU-hours."]}}